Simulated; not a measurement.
{"formula": "C12H15CuN3O5", "space_group": "P-1", "property": "orbital make-up of the electronic states", "method": {"name": "r²SCAN+rVV10, with Löwdin's projections of the states", "program": "our DFT code", "known_error": "In our tests on 61 crystals, our DFT code and VASP agreed within 0.05 eV on a centre and 1 point on a share nine times in ten, but another choice of orbitals often changes a share by 10 to 60% of itself, and typically moves a centre by 0.1 eV, or by 0.3 for an early metal's d and 0.7 for a metal's p."}, "notes": ["Our DFT code projects the states on free atoms' orbitals, made orthogonal by Löwdin's method, and our own script averages over energy, so counts and shares are approximate.", "A shell's centre is the mean energy of the middle 80% of its filled states, over all its element's atoms, and its marks are the means around their 10% and 90% points. Its count includes its share of the bonds, so a formally empty shell has one too.", "What a shell has below the lowest energy that is counted, as in the 2s bands of N, O and F, is left out, so its count can be short.", "Energies are from the valence-band top, and states are counted down to −12 eV. A shell may have gaps between its marks, so its centre is a mean and needn't be a level. Weight in a distant band can pull a mark far out, and the centre too.", "The shares of the highest filled and the lowest empty state are means over any states that are degenerate with them. Those within 0.3 eV can differ, since a flatter band nearby can outweigh that state.", "The rest of the states lies in shells that aren't named, such as most elements' outer s, or in no orbital, as between the atoms. Most metals' empty p shells aren't projected on, so their neighbours' counts and shares take in part of that weight.", "The remaining notes are on the crystal's structure and ground state.", "r²SCAN binds monovalent Cu in oxides too weakly against divalent Cu and the metal, by about 0.1 eV for each Cu atom in our test against measurement. So it makes Cu₂O unstable against CuO and Cu, though the real one is stable.", "Without a U, the gap in r²SCAN+rVV10 of a compound with moments on an open d shell can be several times too narrow.", "r²SCAN+rVV10 can choose the wrong magnetic order, or give one to a crystal that really has none."], "structure": {"cell": {"a": 7.025, "b": 7.889, "c": 13.331, "alpha": 89.6, "beta": 94.96, "gamma": 97.57}, "sites": [["N", "2i", 0.0313, 0.2085, 0.0692], ["N", "2i", 0.1679, 0.8045, 0.3198], ["N", "2i", 0.2685, 0.5474, 0.9456], ["H", "2i", 0.034, 0.0704, 0.6197], ["H", "2i", 0.0537, 0.364, 0.4868], ["H", "2i", 0.1027, 0.5356, 0.1223], ["H", "2i", 0.0237, 0.767, 0.6882], ["H", "2i", 0.156, 0.615, 0.9309], ["H", "2i", 0.2486, 0.4897, 0.5597], ["H", "2i", 0.2125, 0.8227, 0.7858], ["H", "2i", 0.2432, 0.4844, 0.4276], ["H", "2i", 0.2036, 0.633, 0.7139], ["H", "2i", 0.2934, 0.9148, 0.0757], ["H", "2i", 0.3025, 0.1846, 0.7474], ["H", "2i", 0.3525, 0.6691, 0.251], ["H", "2i", 0.3783, 0.5947, 0.998], ["H", "2i", 0.3847, 0.0526, 0.1788], ["H", "2i", 0.4423, 0.1098, 0.0542], ["Cu", "2i", 0.3829, 0.9298, 0.4306], ["C", "2i", 0.0116, 0.1567, 0.6793], ["C", "2i", 0.0644, 0.6225, 0.1775], ["C", "2i", 0.1217, 0.3343, 0.8226], ["C", "2i", 0.1598, 0.2211, 0.7496], ["C", "2i", 0.1635, 0.1361, 0.083], ["C", "2i", 0.2047, 0.6961, 0.2495], ["C", "2i", 0.2079, 0.4084, 0.4939], ["C", "2i", 0.1762, 0.7663, 0.7114], ["C", "2i", 0.2838, 0.4027, 0.8977], ["C", "2i", 0.3165, 0.2568, 0.4977], ["C", "2i", 0.3307, 0.048, 0.0993], ["C", "2i", 0.2973, 0.8582, 0.6351], ["O", "2i", 0.2568, 0.1374, 0.4353], ["O", "2i", 0.2403, 0.8314, 0.5435], ["O", "2i", 0.4258, 0.3241, 0.9122], ["O", "2i", 0.4597, 0.2584, 0.5623], ["O", "2i", 0.4483, 0.9544, 0.6675]], "relaxed_in": "r²SCAN+rVV10", "starting_structure": "a measured one from the Crystallography Open Database"}, "values": {"filled_shells": {"N 2p": {"electrons_per_atom": 3.7, "centre_eV": -5.11, "lower_mark_eV": -9.9, "upper_mark_eV": -2.1}, "H 1s": {"electrons_per_atom": 0.6, "centre_eV": -6.26, "lower_mark_eV": -9.5, "upper_mark_eV": -4.0}, "Cu 3d": {"electrons_per_atom": 9.2, "centre_eV": -2.29, "lower_mark_eV": -4.6, "upper_mark_eV": -0.7}, "C 2p": {"electrons_per_atom": 2.5, "centre_eV": -5.81, "lower_mark_eV": -8.8, "upper_mark_eV": -2.7}, "O 2p": {"electrons_per_atom": 4.7, "centre_eV": -4.23, "lower_mark_eV": -8.1, "upper_mark_eV": -1.6}}, "shares_within_0.3_eV_of_the_valence_band_top_percent": {"Cu 3d": 66, "N 2p": 12, "O 2p": 10, "C 2p": 3, "H 1s": 1, "the rest": 7}, "shares_within_0.3_eV_of_the_conduction_band_bottom_percent": {"Cu 3d": 61, "O 2p": 30, "C 2p": 4, "H 1s": 1, "the rest": 5}, "shares_of_the_highest_filled_state_percent": {"Cu 3d": 66, "N 2p": 13, "O 2p": 10, "C 2p": 3, "H 1s": 1, "the rest": 7}, "shares_of_the_lowest_empty_state_percent": {"Cu 3d": 62, "O 2p": 29, "C 2p": 3, "H 1s": 1, "the rest": 5}}, "ground_state": {"method": "r²SCAN+rVV10", "program": "our DFT code", "energy_above_hull_meV_per_atom": 187, "magnetic_order": "antiferromagnetic"}, "notes_on_the_results": {"notes": ["The remaining notes are on the crystal's structure and ground state.", "Its volume ends 6% smaller than in the measured structure from which it began. The calculation leaves out thermal and zero-point expansion."]}, "run_times": {"this_property": ["Our DFT code, r²SCAN+rVV10 single point with density of states (72 atoms, 48 k-points, 280-point k-mesh for the density of states, spin-polarised): 11 min on 16 vCPUs (AMD EPYC)."]}}